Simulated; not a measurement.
{"formula": "CoCrS2", "space_group": "P-4m2", "property": "Bader charges", "method": {"name": "r²SCAN+rVV10, with Bader's analysis of the density", "program": "our DFT code", "known_error": "In our tests on over 100 crystals, our DFT code's and VASP's mean charges of an element differed by 0.01 e in the median, and by about 0.3 e at most, in perchlorates, where our DFT code's match a calculation with all the electrons."}, "notes": ["A Bader charge is not an oxidation state: in a salt it's usually smaller, and in an alloy it also counts how the atoms share the space.", "Our own script averages the atoms' charges, and gives any maximum of the density on a bond between two like atoms of a non-metal or metalloid to those atoms.", "Electrons between the atoms, as in an electride, count as an atom's unless the density has a maximum there.", "The remaining notes are on the crystal's structure and ground state.", "Without a U, r²SCAN+rVV10 can turn an insulating sulfide or selenide with moments into a metal, as r²SCAN did GaV₄S₈ in our tests, though most such metals had no gap in HSE06 either.", "r²SCAN+rVV10 can give a metal moments that are too large, or that the real one lacks, and can choose the wrong order.", "r²SCAN puts the magnetic metals Cr, Fe and Co too low in energy beside many of their compounds, so this crystal's energy above the hull may be too high."], "caution": "The crystal's structure or ground state is in some doubt; see the notes after the results.", "structure": {"cell": {"a": 3.764, "c": 5.053}, "sites": [["Co", "1a", 0, 0, 0], ["Cr", "1b", 0.5, 0.5, 0], ["S", "2g", 0, 0.5, 0.2491]], "relaxed_in": "r²SCAN+rVV10", "starting_structure": "a calculated one from the Alexandria database"}, "values": {"mean_charges_e": {"Co": 0.55, "Cr": 1.16, "S": -0.85}, "mean_basin_volumes_Å3": {"Co": 12.3, "Cr": 10.9, "S": 24.2}}, "ground_state": {"method": "r²SCAN+rVV10", "program": "our DFT code", "energy_above_hull_meV_per_atom": 213, "magnetic_order": "antiferromagnetic", "kind_of_order_is_decided_in_this_method": false}, "notes_on_the_results": {"notes": ["The remaining notes are on the crystal's structure and ground state.", "The magnetic order is undecided, since the lowest states are too close to rank with confidence."]}, "run_times": {"this_property": ["Our DFT code, r²SCAN+rVV10 single point with Bader charges (8 atoms, 1,568 k-points, spin-polarised): 33 s on 16 vCPUs (AMD EPYC)."]}}